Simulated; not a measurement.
{"material": "AlN with Mg on 25% of the cation sites and Ta on 12.5% of the cation sites, stress-free", "series": ["AlN with 12 Mg on cation sites and 6 X on cation sites, in a cell of 48 formula units, stress-free: the element X changes", "AlN with 2n Mg on cation sites and n Ta on cation sites, in a cell of 48 formula units, stress-free: the number n changes", "AlN with 12 X on cation sites and 6 Ta on cation sites, in a cell of 48 formula units, stress-free: the element X changes"], "method": "Plane-wave PAW DFT in our DFT code, with static nuclei, in a neutral periodic cell of 48 formula units, Al30Mg12Ta6N48. Structures were searched with the learned potential PET-MAD, which also proposed the steps, and relaxed on r²SCAN+rVV10's forces at the k-point (¼, ¼, ¼). Values in r²SCAN, PBEsol and LDA are each relaxed again in that functional, on its own lattice, and HSE06's are single points on the r²SCAN+rVV10 structures. Energies, gaps and charges are taken on four k-points that include Γ, after a search for lower electronic states, which also tries spin in the main method, and in the others if the gap is narrow. A gap is between the last filled and the first empty level there, a defect's included. The smooth cutoff is centred at 570 eV, or 510 eV in HSE06. The cell's size and c/a are free, and it keeps its hexagonal or cubic shape. The cations are in one fixed quasi-random arrangement. Coordinations are Hoppe's effective ones, with their weighted bond lengths. The layered structure is the wurtzite's own cell, relaxed with each column's mean buckling held at zero, so it needn't be a minimum. Rock salt and zinc blende have a quasi-random arrangement of their own. Two cells' levels are lined up by the mean electrostatic potential at their N atoms. There is no vibrational, surface or interface energy.", "known_errors": ["The checks against measurements give mean differences, for r²SCAN+rVV10 unless another method is named. Our marks were set beforehand. A value's is in brackets, and changes between compositions or stresses have to be within 50% of their size, with 80% going the right way.", "The lattice constant a, against AlScN and GaScN films: 0.8% off on 13 values (mark 1%); the changes are 31% off; 9 of 9 go the right way. This met our marks.", "The ratio c/a, against AlScN, AlBN, GaScN and ZnMgO films: 0.9% off on 20 values (mark 1.5%); the changes are 33% off; 12 of 12 go the right way. This met our marks.", "The HSE06 gap, against AlScN, AlBN, AlYN and ZnMgO films: 12% off on 13 values (mark 10%); the changes are 39% off; 7 of 8 go the right way. This missed our marks.", "The dopant's share past which rock salt is lower than wurtzite, against where it first appears in films: 33% off on 4 values (mark 25%). This missed our marks. It's 49% against 35 to 40% in AlScN, 37% against 58% in ZnMgO, and 19% against 30% in AlCrN.", "Other dopants weren't checked, nor the effects of vacancies or strain.", "VASP's r²SCAN+rVV10 differs by 1% on 7 energies (of 339 meV per formula unit on average).", "In undoped crystals, on 33 energies (of 350 meV per formula unit on average), the differences from the RPA are 3% for r²SCAN+rVV10, 5% for r²SCAN, 9% for PBEsol, 6% for LDA and 4% for HSE06.", "A doped cell's stress-free phases are searched twice, the second time harder. So a lower form may remain.", "Another quasi-random arrangement of the dopants changed 36 energies between phases by 5% on average, and 27 meV per formula unit at most."], "energy_over_the_wurtzite_phase_meV_per_formula_unit": {"layered hexagonal (held flat)": {"r²SCAN+rVV10": 51.3, "r²SCAN": 62.9, "PBEsol": 26.4, "LDA": 15.6, "HSE06": 53.3, "methods_agree_on_the_sign": "yes"}, "rock salt": {"r²SCAN+rVV10": 97.7, "r²SCAN": 142.6, "PBEsol": 30.5, "LDA": 8.8, "HSE06": 103.2, "methods_agree_on_the_sign": "yes"}, "zinc blende": {"r²SCAN+rVV10": 91.9, "r²SCAN": 91.5, "PBEsol": 84.7, "LDA": 88.6, "HSE06": 96.7, "methods_agree_on_the_sign": "yes"}}, "lowest_of_these": {"r²SCAN+rVV10": "wurtzite", "r²SCAN": "wurtzite", "PBEsol": "wurtzite", "LDA": "wurtzite", "HSE06": "wurtzite"}, "changes": {"from": "AlN, stress-free", "the layered hexagonal (held flat) phase's energy over the wurtzite phase's, in meV per formula unit": {"r²SCAN+rVV10": -166.1, "r²SCAN": -164.5, "PBEsol": -158.3, "LDA": -165.6, "HSE06": -162.6, "methods_agree_on_the_sign": "yes"}, "the rock salt phase's energy over the wurtzite phase's, in meV per formula unit": {"r²SCAN+rVV10": -203.2, "r²SCAN": -199.6, "PBEsol": -178.2, "LDA": -185.2, "HSE06": -187.2, "methods_agree_on_the_sign": "yes"}, "the zinc blende phase's energy over the wurtzite phase's, in meV per formula unit": {"r²SCAN+rVV10": 44.0, "r²SCAN": 43.2, "PBEsol": 40.2, "LDA": 43.5, "HSE06": 44.4, "methods_agree_on_the_sign": "yes"}, "the wurtzite phase's gap, in eV": {"r²SCAN+rVV10": -2.98, "r²SCAN": -2.98, "PBEsol": -2.49, "LDA": -2.83, "HSE06": -2.88, "methods_agree_on_the_sign": "yes"}, "the wurtzite phase's last filled and first empty levels, in eV": {"HSE06": [1.17, -1.7]}}, "phases": {"wurtzite": {"search": "PET-MAD relaxed 51 starts, of which 51 kept this phase, and r²SCAN+rVV10 refined 2.", "r²SCAN+rVV10": {"a_A": 3.218, "c_A": 5.051, "c_over_a": 1.57, "mean_u": 0.3865, "least_and_most_buckling_of_a_column_A": [0.4, 0.7], "volume_per_cation_site_A3": 22.64, "by_element": {"Al": {"coordination": 3.9, "bond_A": 1.897, "bader_charge_e": 2.49}, "Ta": {"coordination": 3.9, "bond_A": 1.947, "bader_charge_e": 2.51}, "Mg": {"coordination": 3.9, "bond_A": 2.042, "bader_charge_e": 1.7}, "N": {"coordination": 3.8, "bond_A": 1.932, "bader_charge_e": -2.3}}}, "r²SCAN": {"a_A": 3.221, "c_A": 5.064}, "PBEsol": {"a_A": 3.226, "c_A": 5.053}, "LDA": {"a_A": 3.201, "c_A": 5.003}, "gap_eV": {"r²SCAN+rVV10": 1.91, "r²SCAN": 1.92, "PBEsol": 1.62, "LDA": 1.59, "HSE06": 2.75}}, "layered hexagonal (held flat)": {"r²SCAN+rVV10": {"a_A": 3.404, "c_A": 4.224, "c_over_a": 1.241, "mean_u": 0.5, "least_and_most_buckling_of_a_column_A": [0.0, 0.0], "volume_per_cation_site_A3": 21.19, "by_element": {"Al": {"coordination": 4.5, "bond_A": 1.962, "bader_charge_e": 2.52}, "Ta": {"coordination": 4.7, "bond_A": 2.004, "bader_charge_e": 2.55}, "Mg": {"coordination": 4.8, "bond_A": 2.083, "bader_charge_e": 1.71}, "N": {"coordination": 4.6, "bond_A": 1.995, "bader_charge_e": -2.32}}}, "r²SCAN": {"a_A": 3.409, "c_A": 4.23}, "PBEsol": {"a_A": 3.414, "c_A": 4.224}, "LDA": {"a_A": 3.386, "c_A": 4.186}, "gap_eV": {"r²SCAN+rVV10": 1.27, "r²SCAN": 1.3, "PBEsol": 1.0, "LDA": 0.95, "HSE06": 1.99}, "last_filled_and_first_empty_levels'_shifts_from_the_wurtzite_phase_eV": {"HSE06": [0.1, -0.67]}}, "rock salt": {"search": "PET-MAD relaxed 51 starts, of which 51 kept this phase, and r²SCAN+rVV10 refined 2.", "r²SCAN+rVV10": {"a_A": 4.169, "volume_per_cation_site_A3": 18.12, "by_element": {"Al": {"coordination": 5.7, "bond_A": 2.047, "bader_charge_e": 2.53}, "Ta": {"coordination": 5.7, "bond_A": 2.066, "bader_charge_e": 2.63}, "Mg": {"coordination": 5.9, "bond_A": 2.14, "bader_charge_e": 1.71}, "N": {"coordination": 5.7, "bond_A": 2.072, "bader_charge_e": -2.34}}}, "r²SCAN": {"a_A": 4.175}, "PBEsol": {"a_A": 4.176}, "LDA": {"a_A": 4.14}, "gap_eV": {"r²SCAN+rVV10": 1.63, "r²SCAN": 1.66, "PBEsol": 1.23, "LDA": 1.17, "HSE06": 2.36}, "last_filled_and_first_empty_levels'_shifts_from_the_wurtzite_phase_eV": {"HSE06": [-0.04, -0.44]}}, "zinc blende": {"search": "PET-MAD relaxed 51 starts, of which 51 kept this phase, and r²SCAN+rVV10 refined 2.", "r²SCAN+rVV10": {"a_A": 4.505, "volume_per_cation_site_A3": 22.85, "by_element": {"Al": {"coordination": 3.8, "bond_A": 1.895, "bader_charge_e": 2.48}, "Ta": {"coordination": 3.9, "bond_A": 1.939, "bader_charge_e": 2.46}, "Mg": {"coordination": 3.9, "bond_A": 2.063, "bader_charge_e": 1.69}, "N": {"coordination": 3.7, "bond_A": 1.931, "bader_charge_e": -2.28}}}, "r²SCAN": {"a_A": 4.512}, "PBEsol": {"a_A": 4.514}, "LDA": {"a_A": 4.476}, "gap_eV": {"r²SCAN+rVV10": 1.49, "r²SCAN": 1.53, "PBEsol": 1.21, "LDA": 1.16, "HSE06": 2.24}, "last_filled_and_first_empty_levels'_shifts_from_the_wurtzite_phase_eV": {"HSE06": [0.1, -0.42]}}}, "r²SCAN+rVV10_structure_of_the_wurtzite_phase": {"cell_A": [[9.653, 0.0, 0.0], [0.0, 11.146, 0.0], [0.0, 0.0, 10.101]], "fractional_positions": {"Al": "0.9969 0.0021 0.9889; 0.1669 0.2506 0.9927; 0.9912 0.0019 0.5052; 0.1648 0.2564 0.5004; 0.9924 0.1677 0.7548; 0.1571 0.4200 0.7566; 0.9958 0.6637 0.2497; 0.1681 0.9241 0.2480; 0.9952 0.4890 0.5031; 0.9856 0.6606 0.7517; 0.1599 0.9265 0.7599; 0.3385 0.1670 0.2602; 0.5061 0.4083 0.2547; 0.5061 0.2506 0.4925; 0.3367 0.4891 0.9985; 0.5100 0.7520 0.9902; 0.5050 0.9285 0.2601; 0.5063 0.9166 0.7563; 0.8259 0.2503 0.9893; 0.6634 0.1616 0.2543; 0.6673 0.0005 0.5015; 0.8281 0.2522 0.5051; 0.6725 0.1624 0.7527; 0.8312 0.4164 0.7522; 0.6645 0.4958 0.9930; 0.8284 0.9199 0.2551; 0.6747 0.4927 0.5054; 0.8300 0.7542 0.5040; 0.6738 0.6623 0.7590; 0.8326 0.9189 0.7540", "Ta": "0.9991 0.1653 0.2430; 0.1618 0.7526 0.4894; 0.3328 0.1656 0.7411; 0.3323 0.6662 0.2363; 0.3289 0.6688 0.7643; 0.6742 0.6649 0.2422", "Mg": "0.1611 0.4170 0.2512; 0.9979 0.5004 0.9991; 0.1533 0.7584 0.9991; 0.3368 0.9988 0.0021; 0.5059 0.2516 0.0016; 0.3387 0.0026 0.4903; 0.5083 0.4166 0.7537; 0.3344 0.4881 0.4988; 0.5109 0.7510 0.5031; 0.6697 0.0006 0.9978; 0.8369 0.4162 0.2496; 0.8419 0.7535 0.9885", "N": "0.9981 0.9958 0.1913; 0.1716 0.2367 0.1843; 0.9982 0.1651 0.4392; 0.1536 0.4122 0.4520; 0.9996 0.0050 0.6897; 0.1571 0.2520 0.6918; 0.9997 0.1712 0.9446; 0.1774 0.4094 0.9411; 0.9993 0.5131 0.1986; 0.1605 0.7560 0.2120; 0.9933 0.6663 0.4472; 0.1483 0.9178 0.4380; 0.9969 0.4989 0.6921; 0.1630 0.7586 0.6847; 0.0055 0.6644 0.9248; 0.1576 0.9279 0.9398; 0.3343 0.0013 0.2138; 0.5010 0.2456 0.2091; 0.3299 0.1825 0.4485; 0.5168 0.4134 0.4417; 0.3328 0.9931 0.6998; 0.5060 0.2388 0.6836; 0.3259 0.1723 0.9272; 0.5000 0.4252 0.9522; 0.3455 0.4996 0.1938; 0.5026 0.7578 0.1910; 0.3308 0.6691 0.4294; 0.5143 0.9185 0.4414; 0.3195 0.5095 0.7041; 0.5007 0.7431 0.7068; 0.3401 0.6626 0.9585; 0.5012 0.9053 0.9367; 0.6690 0.9999 0.2047; 0.8295 0.2378 0.1850; 0.6722 0.1652 0.4443; 0.8333 0.4112 0.4531; 0.6677 0.9976 0.6904; 0.8346 0.2484 0.6914; 0.6740 0.1699 0.9321; 0.8215 0.4105 0.9384; 0.6582 0.5015 0.1881; 0.8399 0.7562 0.2027; 0.6818 0.6577 0.4333; 0.8351 0.9170 0.4448; 0.6795 0.5080 0.6894; 0.8290 0.7528 0.6898; 0.6628 0.6605 0.9472; 0.8443 0.9245 0.9334"}}, "run_times": ["one phase's search with PET-MAD, and its r²SCAN+rVV10 relaxations in our DFT code, 6 runs (96 atoms): 107 to 267 s each on 8 vCPUs (AMD EPYC, Intel Xeon).", "one route's r²SCAN+rVV10 relaxations and elastic bands in our DFT code, with starts and steps from PET-MAD (96 atoms): 1,229 s on 8 vCPUs (AMD EPYC 9755).", "r²SCAN+rVV10 single points in our DFT code, with a search for lower electronic states and Bader charges (96 atoms): 1,571 s on 8 vCPUs (Intel Xeon).", "the phases, bands and saddle relaxed again in r²SCAN, in our DFT code, with steps from PET-MAD (96 atoms): 1,010 s on 8 vCPUs (Intel Xeon).", "r²SCAN single points in our DFT code, with a search for lower electronic states (96 atoms): 314 s on 8 vCPUs (AMD EPYC).", "the phases, bands and saddle relaxed again in PBEsol, in our DFT code, with steps from PET-MAD (96 atoms): 450 s on 8 vCPUs (AMD EPYC).", "PBEsol single points in our DFT code, with a search for lower electronic states (96 atoms): 148 s on 8 vCPUs (Intel Xeon).", "the phases, bands and saddle relaxed again in LDA, in our DFT code, with steps from PET-MAD (96 atoms): 713 s on 8 vCPUs (Intel Xeon).", "LDA single points in our DFT code, with a search for lower electronic states (96 atoms): 251 s on 8 vCPUs (Intel Xeon).", "HSE06 single points in our DFT code, with a search for lower electronic states (96 atoms): 1,856 s on 16 vCPUs (AMD EPYC)."]}